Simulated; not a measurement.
{"formula": "CuMgF6", "space_group": "R-3", "property": "electric field gradients and quadrupole couplings", "method": {"name": "r²SCAN", "program": "dft", "known_error": "In our tests on 74 crystals, none a known magnet or with a U, 83 quadrupole couplings lay typically 10% from the measured ones, but small ones can be far off, and in four salts with nearly degenerate d orbitals Fe's Mössbauer splittings were mostly 1.6 to 3 times too large."}, "notes": ["The gradients are for atoms at rest. Vzz is the tensor's principal value of largest size. A coupling is the size of eQVzz/h, for the isotope's tabulated quadrupole moment Q (Stone, IAEA, INDC(NDS)-0833, 2021).", "The remaining notes are on the crystal's structure and ground state.", "r²SCAN can choose the wrong magnetic order, or give one to a crystal that really has none."], "caution": "The crystal's structure or ground state is in some doubt; see the notes after the results.", "structure": {"cell": {"a": 4.874, "c": 13.169}, "sites": [["Cu", "3a", 0, 0, 0], ["Mg", "3b", 0, 0, 0.5], ["F", "18f", 0.0201, 0.3714, 0.7469]], "relaxed_in": "r²SCAN", "starting_structure": "a calculated one from the Alexandria database"}, "values": {"sites": {"Cu": {"Vzz_1e21_V_per_m2": -12.8, "asymmetry": 0.13, "Vzz_axis": "towards a neighbouring F", "isotope": "63Cu", "quadrupole_coupling_size_MHz": 68.3, "highest_NQR_line_MHz": 34.3}, "Mg": {"Vzz_1e21_V_per_m2": -1.53, "asymmetry": 0.11, "isotope": "25Mg", "quadrupole_coupling_size_MHz": 7.34, "highest_NQR_line_MHz": 2.2}, "F": {"Vzz_1e21_V_per_m2": 25.0, "asymmetry": 0.14}}}, "ground_state": {"method": "r²SCAN", "program": "dft", "energy_above_hull_meV_per_atom": 86, "magnetic_order": "antiferromagnetic"}, "notes_on_the_results": {"notes": ["By Löwdin's projections, Cu's d orbitals hold 8.68 electrons, and dxy + dx²−y² − (dxz + dyz)/2 − dz² is −0.30, with z along the axis of Vzz. These counts move charge from anions to cations, so they compare only between sites with like neighbours, and to about 0.03 electron. A positive imbalance makes Vzz more positive, but uneven p orbitals, which aren't counted, often outweigh it.", "The gradients are those of the magnetic state, whose order, uneven filling of the orbitals or slight distortion can give a site a gradient or an asymmetry that the structure's symmetry forbids. Where it makes a site's atoms differ, the largest is given. Vzz runs from +16.1 to +25.0 at F. An NQR line leaves out the hyperfine field of that order, which would split it.", "The remaining notes are on the crystal's structure and ground state.", "A distortion to a lower symmetry strains the crystal by up to 3.0% and shifts atoms by up to 0.04 Å, which is averaged out in the structure that is given.", "Without a U, the gap in r²SCAN of a compound with moments on an open d shell can be several times too narrow."]}, "run_times": {"this_property": ["r²SCAN single point with electric field gradients (16 atoms, 224 k-points, spin-polarised): 21 s on 16 vCPUs (AMD EPYC).", "r²SCAN single point (16 atoms, 224 k-points, spin-polarised): 28 s on 16 vCPUs (AMD EPYC).", "Together these used 13 vCPU-minutes."]}}